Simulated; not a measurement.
{"formula": "Tl4P2O7", "space_group": "C2/c", "property": "Bader charges", "method": {"name": "r²SCAN, with Bader's analysis of the density", "program": "our DFT code", "known_error": "In our tests on over 100 crystals, our DFT code's and VASP's mean charges of an element differed by 0.01 e in the median, and by about 0.3 e at most, in perchlorates, where our DFT code's match a calculation with all the electrons."}, "notes": ["Sites are numbered by element in the order of the structure's list, and are given only where an element's atoms differ by 0.05 e or more.", "A Bader charge is not an oxidation state: in a salt it's usually smaller, and in an alloy it also counts how the atoms share the space.", "Our own script averages the atoms' charges, and gives any maximum of the density on a bond between two like atoms of a non-metal or metalloid to those atoms.", "The values leave out spin–orbit coupling.", "The remaining notes are on the crystal's structure and ground state.", "The gap in r²SCAN is typically 20 to 30% too narrow, by our tests.", "With spin–orbit coupling a gap in r²SCAN is usually too narrow, so it needn't be nearer the real one than the gap without."], "values": {"mean_charges_e": {"Tl": 0.77, "P": 3.84, "O": -1.54}, "charges_of_unlike_sites_e": {"O1": -1.62, "O2": -1.51, "O3": -1.53, "O4": -1.54}, "mean_basin_volumes_Å3": {"Tl": 32.6, "P": 3.0, "O": 16.0}}, "structure": {"cell": {"a": 11.782, "b": 8.583, "c": 10.822, "beta": 113.67}, "sites": [["Tl", "8f", 0.0066, 0.2611, 0.0507], ["Tl", "8f", 0.1801, 0.0438, 0.8094], ["P", "8f", 0.1313, 0.4494, 0.8402], ["O", "4e", 0, 0.637, 0.25], ["O", "8f", 0.1222, 0.4822, 0.9754], ["O", "8f", 0.1394, 0.4015, 0.2678], ["O", "8f", 0.2306, 0.3324, 0.8504]], "relaxed_in": "r²SCAN", "starting_structure": "a calculated one from the Open Quantum Materials Database"}, "ground_state": {"method": "r²SCAN", "program": "our DFT code", "energy_above_hull_meV_per_atom": 0, "magnetic_order": "none"}, "run_times": {"this_property": ["Our DFT code, r²SCAN single point with Bader charges (26 atoms, 75 k-points): 33 s on 16 vCPUs (Intel Xeon)."]}}